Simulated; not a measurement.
{"material": "amorphous Zn₆₄In₁₈Sn₁₈ oxide", "nominal_atomic_percent": {"In": 7.93, "O": 55.95, "Sn": 7.93, "Zn": 28.19}, "how_its_cells_were_made": "The learned potential PET-MAD-S 1.6 cooled 6 melts of about 101 atoms (starting temperature 2500 to 3600 K) at 55 to 80 K/ps, with its pressure corrected to DFT's, to 45% of their starting temperature, and then to 300 K in a few ps. VASP, in r²SCAN+rVV10 without spin, then relaxed each glass's atoms and volume at 0 K. Springs kept the hot anions from pairing. So fast a quench leaves more disorder than a real glass has, and the composition may really crystallise or unmix.", "cell": "Number 2 of 6. One cell's values scatter about the glass's.", "atoms_in_the_cell": {"In": 8, "O": 57, "Sn": 8, "Zn": 29}, "structure": {"method": "A learned potential's quench, last relaxed in r²SCAN+rVV10 by our DFT code.", "cubic_cell_side_angstrom": 10.741, "positions_angstrom": {"In": [[0.4, 7.92, 7.07], [9.4, 2.37, 4.95], [10.24, 9.06, 10.03], [4.27, 9.16, 10.51], [6.59, 0.56, 4.68], [2.03, 4.87, 1.79], [4.69, 1.07, 1.59], [1.39, 1.84, 2.99]], "O": [[9.39, 5.97, 1.08], [5.79, 7.95, 0.97], [9.02, 2.81, 0.71], [9.24, 1.7, 8.93], [1.3, 6.69, 5.59], [4.36, 4.92, 9.09], [8.46, 3.45, 3.42], [0.8, 10.74, 9.7], [7.05, 5.1, 10.58], [8.24, 8.08, 9.92], [1.01, 6.48, 2.84], [10.11, 8.89, 3.98], [5.41, 2.47, 4.61], [6.84, 8.04, 4.35], [4.25, 4.98, 1.36], [5.93, 5.33, 3.8], [3.34, 2.41, 2.49], [9.6, 9.41, 7.99], [9.85, 4.6, 8.87], [2.08, 1.42, 5.01], [6.92, 10.61, 8.39], [4.69, 10.1, 5.94], [0.11, 8.66, 1.26], [7.86, 9.97, 5.88], [6.36, 7.53, 7.25], [0.56, 3.79, 2.87], [9.0, 10.59, 0.4], [0.42, 0.51, 1.65], [10.48, 3.96, 5.82], [9.22, 6.21, 4.01], [8.33, 8.59, 2.06], [1.13, 2.57, 0.17], [5.89, 2.89, 1.7], [5.82, 0.02, 0.07], [3.13, 10.63, 0.86], [2.93, 3.68, 6.3], [5.34, 10.46, 3.13], [4.18, 2.31, 10.3], [0.57, 7.44, 9.13], [1.81, 2.35, 8.29], [7.44, 4.74, 6.28], [4.11, 7.65, 3.75], [1.62, 9.6, 6.77], [10.46, 1.04, 6.53], [7.74, 1.8, 6.13], [2.95, 7.83, 0.84], [4.95, 2.17, 7.33], [9.3, 7.0, 6.7], [2.08, 9.55, 3.67], [1.51, 5.29, 10.53], [4.19, 6.3, 6.36], [7.86, 0.6, 2.98], [10.39, 0.89, 3.94], [3.86, 10.68, 8.88], [3.09, 4.9, 3.69], [3.71, 7.94, 8.82], [6.59, 2.79, 9.43]], "Sn": [[5.46, 1.18, 9.04], [10.28, 1.38, 10.67], [5.38, 4.03, 10.6], [8.72, 0.43, 7.42], [9.54, 10.29, 2.51], [9.93, 7.34, 2.5], [4.7, 3.82, 3.18], [5.49, 6.86, 5.06]], "Zn": [[9.61, 4.21, 1.95], [7.77, 5.0, 4.36], [3.46, 9.43, 7.43], [9.22, 5.0, 7.03], [2.07, 7.62, 4.02], [0.89, 3.73, 9.37], [7.41, 9.81, 10.37], [4.93, 6.51, 8.15], [3.53, 3.48, 8.12], [7.41, 6.84, 0.45], [4.36, 6.92, 1.89], [3.91, 9.67, 4.2], [2.38, 6.93, 9.91], [8.64, 8.14, 5.13], [3.81, 1.94, 5.67], [6.49, 8.89, 2.59], [1.21, 2.74, 6.37], [7.69, 2.27, 2.02], [2.72, 5.37, 5.56], [1.86, 9.41, 1.68], [10.37, 6.0, 10.14], [0.22, 5.3, 4.44], [0.9, 10.49, 5.05], [2.47, 1.21, 10.19], [8.14, 7.76, 8.03], [8.34, 3.57, 9.68], [6.37, 3.23, 6.53], [1.04, 0.46, 7.87], [6.23, 9.41, 6.9]]}}, "density": {"method": "The volume that VASP's r²SCAN+rVV10 gave after the learned potential's quench.", "known_error": "It was 4% from the measured density (root mean square) in 45 oxide glasses and dense films.", "g_per_cm3": 6.27}, "thermal_conductivity": {"method": "Calculated by the harmonic theory of Allen and Feldman, in r²SCAN+rVV10 without spin, by our plane-wave PAW DFT code. That relaxed the cell's atoms again at its volume, to 0.003 eV/Å, and found its force constants by perturbation theory, at 500 eV and Γ. They were interpolated to 4×4×4 wavevectors, with the long-ranged forces of the Born charges. A mode's diffusivity sums its couplings to the others by the heat flux, and we gave that sum's delta function a Gaussian's standard deviation of 0.97 meV, which is four spacings of the lower half of the modes. The modes have Bose–Einstein statistics, and the structure is frozen at every temperature. Anharmonicity, the long free paths of sound waves, any electrons' heat and a film's interfaces are left out.", "known_error": "It usually reads low, and it failed its check on films. For about 55 bulk oxide glasses at room temperature, it gave a median 0.8 of the measured value, and 0.65 to 1.1 for eight in ten. About a quarter of those were measured as diffusivities, which we multiplied by our own heat capacities. For 19 oxide and nitride films the median was 0.8 too, but that range was 0.5 to 1.6, and it predicted the changes between one laboratory's films no better than assuming none. In–Zn and In–Ga–Zn oxides read 0.45 to 0.75, and no oxide of Hf or Zr could be checked. Other temperatures are nearly unchecked, and the cold values can be much lower still, as Si₃N₄'s was at 100 K.", "cautions": ["Some of these results are doubtful; see the notes after them."], "at_300_k_w_per_m_k": 0.836, "along_x_y_and_z_at_300_k_w_per_m_k": [0.859, 0.847, 0.801], "by_temperature_w_per_m_k": {"100 K": 0.488, "150 K": 0.631, "200 K": 0.727, "250 K": 0.792, "300 K": 0.836, "400 K": 0.888, "500 K": 0.916, "600 K": 0.932}, "notes_on_the_results": {"cautions": ["In this cell, the Bragg reflections are near or over our limit for a glass, so there may be some crystalline order."]}}, "dielectric_response": {"method": "Perturbation theory in r²SCAN+rVV10 by our DFT code, on a shifted 2×2×2 mesh, with the ions' part from the harmonic modes at Γ. One soft mode can dominate that part in a cell.", "known_error": "These weren't themselves checked against measurements. In 356 oxide cells both constants were a median 2% above those of a method in VASP, whose static constant erred by about 25% against measured oxides. That one was 1.6 to 1.8 times too high for five of nine films with much La or Zr, and only 0.4 to 0.6 of the four highest measured constants, those of Nb₂O₅, SrTa₂O₆, LaLuO₃ and a bismuth borate.", "electronic_dielectric_constant": 4.42, "static_dielectric_constant": 15.1, "mean_born_charges_e": {"In": 3.25, "O": -2.11, "Sn": 3.96, "Zn": 2.15}}, "run_times": ["r²SCAN+rVV10 relaxation, perturbation theory with a field and Allen–Feldman sums in our DFT code (102 atoms): 578 s on 16 vCPUs (AMD EPYC)."]}